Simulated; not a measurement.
{"formula": "Li3MnAsO6", "space_group": "C2", "property": "Bader charges", "method": {"name": "r²SCAN+U (U = 1.7 eV on Mn), with Bader's analysis of the density", "program": "our DFT code", "known_error": "In our tests on over 100 crystals, our DFT code's and VASP's mean charges of an element differed by 0.01 e in the median, and by about 0.3 e at most, in perchlorates, where our DFT code's match a calculation with all the electrons."}, "notes": ["A Bader charge is not an oxidation state: in a salt it's usually smaller, and in an alloy it also counts how the atoms share the space.", "Our own script averages the atoms' charges, and gives any maximum of the density on a bond between two like atoms of a non-metal or metalloid to those atoms.", "The remaining notes are on the crystal's structure and ground state.", "In our tests on oxides, the gap in r²SCAN with a U missed measured ones by 0.5 eV on average, and was about as often too wide as too narrow.", "r²SCAN+U can choose the wrong magnetic order, or give one to a crystal that really has none."], "values": {"mean_charges_e": {"Li": 0.9, "Mn": 1.99, "As": 2.84, "O": -1.26}, "mean_basin_volumes_Å3": {"Li": 2.9, "Mn": 6.6, "As": 5.8, "O": 13.1}}, "structure": {"cell": {"a": 4.841, "b": 8.598, "c": 5.022, "beta": 106.92}, "sites": [["Li", "2a", 0, 0, 0], ["Li", "2a", 0, 0.3207, 0], ["Li", "2b", 0, 0.1608, 0.5], ["Mn", "2b", 0, 0.8246, 0.5], ["As", "2b", 0, 0.4966, 0.5], ["O", "4c", 0.2122, 0.6543, 0.7074], ["O", "4c", 0.2369, 0.3492, 0.7164], ["O", "4c", 0.2497, 0.4759, 0.2842]], "relaxed_in": "r²SCAN+U (U = 1.7 eV on Mn)", "starting_structure": "a calculated one from the Open Quantum Materials Database"}, "ground_state": {"method": "r²SCAN+U", "program": "our DFT code", "energy_above_hull_meV_per_atom": 60, "magnetic_order": "antiferromagnetic"}, "run_times": {"this_property": ["Our DFT code, r²SCAN+U single point with Bader charges (22 atoms, 256 k-points, spin-polarised): 70 s on 16 vCPUs (Intel Xeon)."]}}